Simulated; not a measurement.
{"formula": "Cs4HCl2F", "space_group": "P2/m", "property": "effective masses", "method": {"name": "r²SCAN+rVV10 without spin–orbit coupling or phonons, as the bare bands' conductivity masses, averaged over each edge's carriers at 300 K", "program": "The DFT code and BoltzTraP2 26.3.1", "known_error": "We have no test on bands as narrow as its holes', whose masses depend strongly on the functional, and whose real carriers often hop as small polarons, while in our tests the electrons' masses of 12 semiconductors were 8% off HSE06's."}, "notes": ["A carrier's mass is the harmonic mean over directions.", "The distance to the next band is the least at one k-point, among the states within 0.1 eV of the edge.", "Coordinates of k are in the reciprocal axes of the conventional cell.", "The remaining notes are on the crystal's structure and ground state.", "The gap in r²SCAN+rVV10 is typically 20 to 30% too narrow, by our tests."], "structure": {"cell": {"a": 7.907, "b": 4.56, "c": 8.045, "beta": 109.05}, "sites": [["Cs", "2m", 0.2688, 0, 0.7865], ["Cs", "2n", 0.2466, 0.5, 0.2152], ["H", "1a", 0, 0, 0], ["Cl", "1f", 0, 0.5, 0.5], ["Cl", "1g", 0.5, 0, 0.5], ["F", "1e", 0.5, 0.5, 0]], "relaxed_in": "r²SCAN+rVV10", "starting_structure": "a calculated one from the Alexandria database"}, "values": {"electron_mass_mₑ": 0.72, "electron_masses_by_direction_mₑ": {"along b": 0.54, "at 7° from the normal to the bc plane": 0.67, "at 7° from c": 1.2}, "electron_density_of_states_mass_mₑ": 0.78, "effective_density_of_conduction_states_at_300_K_per_cm3": 1.7e+19, "conduction_bottom_at": "zone-boundary point k = (0, 0, 0.5)", "distance_to_the_next_conduction_band_eV": 0.02, "hole_mass_mₑ": 7.4, "hole_masses_by_direction_mₑ": {"along b": 5.7, "at 17° from c": 7.8, "at 17° from the normal to the bc plane": 9.9}, "hole_density_of_states_mass_mₑ": 6.9, "effective_density_of_valence_states_at_300_K_per_cm3": 4.6e+20, "valence_top_at": "zone-boundary point k = (0.5, 0.5, 0)", "distance_to_the_next_valence_band_eV": 1.96}, "ground_state": {"method": "r²SCAN+rVV10", "program": "dft", "energy_above_hull_meV_per_atom": 39, "magnetic_order": "none"}, "run_times": {"this_property": ["r²SCAN+rVV10 single point with band energies, 5 runs (8 atoms, 32 k-points): from 5 s (bands at 63 k-points) to 8 s (bands at 320 k-points) on 16 vCPUs, summing to 30 s.", "BoltzTraP2, band interpolation and Boltzmann transport (8 atoms, 3 bands, 571 irreducible k-points): 4 s on 4 vCPUs (AMD EPYC).", "Together these used 8.3 vCPU-minutes."]}}